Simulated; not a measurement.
{"formula": "Ba2Ta2O7", "space_group": "C2/m", "property": "electric field gradients and quadrupole couplings", "method": {"name": "r²SCAN", "program": "dft", "known_error": "In our tests on 74 crystals, 83 quadrupole couplings of various elements lay typically 10% from the measured ones, and within 25% four times in five, though small ones can be far off."}, "notes": ["The gradients are for atoms at rest. Vzz is the tensor's principal value of largest size. A coupling is the size of eQVzz/h, for the isotope's tabulated quadrupole moment Q (Stone, IAEA, INDC(NDS)-0833, 2021). A site's number counts its element's sites in the structure's order.", "Spin–orbit coupling is left out, which can move the gradients at and beside Ta. In our tests it moved some heavy elements' by next to nothing, and Bi's in Bi₂Se₃ by over half.", "The remaining notes are on the crystal's structure and ground state.", "In a wide-gap oxide of Ti, V, Nb, Ta, Mo or W, the gap in r²SCAN is typically 0 to 15% below the measured edge of absorption, by our tests."], "structure": {"cell": {"a": 7.961, "b": 10.555, "c": 5.474, "beta": 101.68}, "sites": [["Ba", "4g", 0, 0.304, 0], ["Ta", "4i", 0.2229, 0, 0.4143], ["O", "2c", 0, 0, 0.5], ["O", "4i", 0.3858, 0, 0.7038], ["O", "8j", 0.2396, 0.1428, 0.2298]], "relaxed_in": "r²SCAN", "starting_structure": "a calculated one from the Alexandria database"}, "values": {"sites": {"Ba": {"Vzz_1e21_V_per_m2": 8.9, "asymmetry": 0.57, "isotope": "137Ba", "quadrupole_coupling_size_MHz": 50.8, "highest_NQR_line_MHz": 26.7}, "Ta": {"Vzz_1e21_V_per_m2": 14.4, "asymmetry": 0.17, "isotope": "181Ta", "quadrupole_coupling_size_MHz": 1102, "highest_NQR_line_MHz": 235}, "O1": {"Vzz_1e21_V_per_m2": 3.42, "asymmetry": 0.14, "Vzz_axis": "towards a neighbouring Ta", "isotope": "17O", "quadrupole_coupling_size_MHz": 2.12, "highest_NQR_line_MHz": 0.632}, "O2": {"Vzz_1e21_V_per_m2": 0.71, "asymmetry": 0.73, "Vzz_axis": "at 69° to its shortest bond (to Ta)", "isotope": "17O", "quadrupole_coupling_size_MHz": 0.44, "highest_NQR_line_MHz": 0.122}, "O3": {"Vzz_1e21_V_per_m2": 0.9, "asymmetry": 0.3, "Vzz_axis": "at 68° to its shortest bond (to Ta)", "isotope": "17O", "quadrupole_coupling_size_MHz": 0.56, "highest_NQR_line_MHz": 0.165}}}, "ground_state": {"method": "r²SCAN", "program": "dft", "energy_above_hull_meV_per_atom": 145, "magnetic_order": "none"}, "notes_on_the_results": {"notes": ["By Löwdin's projections, O1's p orbital along the axis of Vzz holds 1.58 electrons, and the two across it 1.71 each on average; O2's p orbital along the axis of Vzz holds 1.64 electrons, and the two across it 1.64 each on average; O3's p orbital along the axis of Vzz holds 1.63 electrons, and the two across it 1.65 each on average. These counts move charge from anions to cations, so they compare only between sites with like neighbours, and to about 0.03 electron. In our tests an imbalance of under 0.2 electron followed the gradient poorly.", "The remaining notes are on the crystal's structure and ground state.", "Another structure of this formula, one from the Materials Project in space group Cmcm, lies 132 meV per atom below the crystal."]}, "run_times": {"this_property": ["r²SCAN single point with electric field gradients (11 atoms, 200 k-points): 17 s on 4 vCPUs (AMD EPYC).", "r²SCAN single point (11 atoms, 200 k-points): 22 s on 4 vCPUs (AMD EPYC).", "Together these used 2.6 vCPU-minutes."]}}